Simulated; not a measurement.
{"formula": "BaSb2Xe5F22", "space_group": "Fmmm", "property": "relaxed structure and formation energy", "method": {"name": "r²SCAN", "program": "dft", "known_error": "On oxides and halides in our tests, it missed measured formation enthalpies by 0.07 eV per atom and volumes by 1% on average. Its competing phases and elements may have used any of our builds. Put on one zero, their energies agreed within 0.13 meV per atom in nine of ten, but about one magnetic run in fifty ended in another state."}, "notes": ["A learned potential took the relaxation's first steps, and DFT finished it. No distortion of lower symmetry was looked for, except any that an order of spins or orbitals brings, so the crystal may be unstable against one.", "The values with spin–orbit coupling rest on a further run, with no atom moved. All the others leave it out.", "The hull is built from a list of measured and predicted phases of these elements, in the same method. Most of those were relaxed by a learned potential and then loosely by DFT, which in a few left the potential's cell as it was.", "Our list of phases has no other structure of this formula, so none was compared.", "The gap of a halide in r²SCAN is typically 25 to 35% too narrow, by our tests."], "caution": "Some of these results are doubtful; see the notes after them.", "structure": {"cell": {"a": 12.271, "b": 13.779, "c": 13.706}, "sites": [["Ba", "4a", 0, 0, 0], ["Sb", "8d", 0.25, 0, 0.25], ["Xe", "4b", 0, 0, 0.5], ["Xe", "8c", 0, 0.25, 0.25], ["Xe", "8e", 0.25, 0.25, 0], ["F", "8h", 0, 0.3544, 0], ["F", "16m", 0, 0.1787, 0.1215], ["F", "16n", 0.1227, 0, 0.1704], ["F", "16o", 0.1838, 0.1162, 0], ["F", "32p", 0.1857, 0.0971, 0.3284]], "relaxed_in": "r²SCAN", "before_relaxation": {"source": "a measured one from the Crystallography Open Database", "space_group": "Fmmm", "cell": {"a": 12.098, "b": 13.607, "c": 13.944}, "sites": [["Ba", "4a", 0, 0, 0], ["Sb", "8d", 0.25, 0, 0.25], ["Xe", "4b", 0, 0, 0.5], ["Xe", "8c", 0, 0.25, 0.25], ["Xe", "8e", 0.25, 0.25, 0], ["F", "8h", 0, 0.3543, 0], ["F", "16m", 0, 0.1826, 0.1229], ["F", "16n", 0.1242, 0, 0.1711], ["F", "16o", 0.1851, 0.1149, 0], ["F", "32p", 0.1872, 0.0959, 0.3241]]}}, "values": {"formation_energy_eV_per_atom": -1.764, "energy_above_hull_meV_per_atom": 0, "cohesive_energy_eV_per_atom": 2.65, "band_gap_eV": 3.42, "gap_is_direct": false, "least_direct_gap_eV": 3.63, "density_g_per_cm3": 4.17, "volume_Å3_per_atom": 19.31, "magnetic_order": "none", "formation_energy_with_spin_orbit_eV_per_atom": -1.771, "band_gap_with_spin_orbit_eV": 3.32, "least_direct_gap_with_spin_orbit_eV": 3.44, "dimensions_of_bonding": 3, "is_polar": false, "nearest_neighbours_Å": {"Sb–F": 1.89, "Xe–F": 2.01, "Ba–F": 2.77}, "neighbours": {"Ba": "12 F (4 at 2.77, 4 at 2.78 and 4 at 2.97 Å) [BaF₁₂ icosahedron]", "Sb": "6 F (4 at 1.89 and 2 at 1.91 Å) [SbF₆ octahedron]", "Xe1, Xe2 and Xe3": "2 F at 2.01 to 2.02 Å (180° apart)", "F1": "1 Xe at 2.01 Å", "F2 and F4": "1 Xe at 2.01 to 2.02 Å and 1 Ba at 2.77 to 2.97 Å", "F3": "1 Sb at 1.91 Å and 1 Ba at 2.78 Å", "F5": "1 Sb at 1.89 Å"}, "lowest_mixture_of_other_formulas": [{"formula": "XeF2", "space_group": "I4/mmm", "share_of_atoms": 0.5, "formation_energy_eV_per_atom": -0.602, "structure_is_from": "the Materials Project"}, {"formula": "BaSb2F12", "space_group": "P-1", "share_of_atoms": 0.5, "formation_energy_eV_per_atom": -2.894, "structure_is_from": "the Materials Project"}], "energy_above_that_mixture_meV_per_atom": -16}, "measured": ["Measured at 200 K: a = 12.098 Å, b = 13.607 Å and c = 13.944 Å (Gerken et al., Inorganic chemistry, 2007; COD 4339053). The relaxed volume is 1.0% larger. In the measured cell, the relaxed fractional coordinates put every atom within 0.07 Å of its measured place."], "notes_on_the_results": {"notes": ["A label such as Xe1 counts that element's sites, in the structure's order.", "In a separate calculation of its elastic constants at 0 K, a strain lowered the structure's energy, so it came out mechanically unstable. These values are for it undistorted.", "Through its 12 F, Ba shares corners with 4 Sb. Through its 6 F, Sb shares corners with 2 Ba. That count leaves out Xe.", "The formation energy is relative to bcc Ba, rhombohedral Sb, Xe atoms and F₂ molecules.", "No moments survive from a start with parallel spins.", "The band gap is indirect, from Γ to the zone-boundary point k = (0, 1, 0). The least direct gap lies at a point near k = (0, 0.67, 0). Here k is in the reciprocal axes of the conventional cell."]}, "run_times": {"relaxation_and_ground_state": ["r²SCAN single point, 2 runs (30 atoms, 16 k-points): 19 s and 39 s (spin-polarised) on 4 vCPUs (AMD EPYC).", "r²SCAN relaxation, 2 runs (30 atoms): 17 s (16 k-points, 6 steps) and 17 s (4×4×4 k-mesh, 2 steps) on 16 vCPUs (AMD EPYC).", "r²SCAN single point with band energies, 3 runs (30 atoms, 16 k-points): from 12 s (bands at 17 k-points) to 26 s (bands at 48 k-points) on 16 vCPUs (AMD EPYC), summing to 56 s.", "r²SCAN+SOC single point with band energies (30 atoms, 16 k-points, bands at 11 k-points): 30 s on 16 vCPUs (AMD EPYC).", "Together these used 36 vCPU-minutes."]}}